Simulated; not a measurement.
{"series": "Competing phases: rutile TiO₂ with n times 1 Sc for Ti and 1 Cl for O, in the lowest arrangement found, stress-free", "what_changes": "the share", "about": "These values are gathered from the members' own records, and the series may have further members that aren't given here. A pair of members is compared in the methods that have both. The methods disagree on it if two put it in opposite orders, each by more than any stated margin, and it's otherwise too close to tell if one is within that margin. Signs are counted likewise. A percentage is null where the mean size is within the margin. Agreement between methods doesn't show that they're right.", "quantities": [{"quantity": "the anatase phase's energy over the rutile one's, in meV per formula unit", "methods_and_checks": [{"for": ["n = 0"], "about": "DFT in VASP at 0 K, in small ordered cells, from structures that the learned potential PET-MAD proposed. Each functional has its own relaxations, but for HSE06, which is on the r²SCAN+rVV10 structures. Of the checks against measurements that bear on such cells, r²SCAN+rVV10 passed none and missed 1, as the members' records say. Every method here puts undoped anatase, brookite and α-PbO₂-type TiO₂ below rutile, though all three are measured to lie above it."}, {"for": ["n = 1 in 16 formula units, Ti₁₅ScO₃₁Cl", "n = 1 in 8 formula units, Ti₇ScO₁₅Cl", "n = 2 in 8 formula units, Ti₆Sc₂O₁₄Cl₂"], "about": "DFT in VASP at 0 K, in small ordered cells, from structures that the learned potential PET-MAD proposed. Each functional has its own relaxations, but for HSE06, which is on the r²SCAN+rVV10 structures. Of the checks against measurements that bear on such cells, r²SCAN+rVV10 passed none and missed 1, as the members' records say. A doped cell is one arrangement in one shape of cell, either of which can decide the sign of a change. Every method here puts undoped anatase, brookite and α-PbO₂-type TiO₂ below rutile, though all three are measured to lie above it."}], "members": [{"member": "n = 0", "r²SCAN+rVV10": -4.3, "PBEsol": -62.8, "LDA": -34.6, "HSE06": -91.3}, {"member": "n = 1 in 16 formula units, Ti₁₅ScO₃₁Cl", "r²SCAN+rVV10": 29.4, "PBEsol": -26.9, "LDA": -4.7, "HSE06": -48.0}, {"member": "n = 1 in 8 formula units, Ti₇ScO₁₅Cl", "r²SCAN+rVV10": 81.8, "PBEsol": 24.5, "LDA": 42.4, "HSE06": 20.3}, {"member": "n = 2 in 8 formula units, Ti₆Sc₂O₁₄Cl₂", "note": "As the cell repeats, its added Sc atoms form endless sheets of sites under 4.7 Å apart. The anatase cell ends in a different form in each functional, so their values are for different structures, in which some distances differ by about 1.8 Å or more, even at one volume. The functionals end in different forms of the anatase cell, whose framework's bonds number 42 in r²SCAN+rVV10, 42 in PBEsol and 46 in the LDA.", "r²SCAN+rVV10": 45.7, "PBEsol": -16.8, "LDA": 40.4, "HSE06": -70.8}], "agreement": {"margin": 1.5, "all methods": {"on_each_member's_sign": {"agree": 2, "disagree": 2}, "on_each_pair's_order": {"agree": 5, "disagree": 1}}, "PBEsol against r²SCAN+rVV10": {"on_each_member's_sign": {"agree": 2, "disagree": 2}, "on_each_pair's_order": {"agree": 6, "disagree": 0}, "mean_difference": -58.6, "mean_absolute_difference_as_percent_of_the_mean_size": 145.5, "mean_absolute_difference_in_changes_between_members_as_percent_of_their_mean_size": 7.2}, "LDA against r²SCAN+rVV10": {"on_each_member's_sign": {"agree": 3, "disagree": 1}, "on_each_pair's_order": {"agree": 6, "disagree": 0}, "mean_difference": -27.3, "mean_absolute_difference_as_percent_of_the_mean_size": 67.7, "mean_absolute_difference_in_changes_between_members_as_percent_of_their_mean_size": 38.6}, "HSE06 against r²SCAN+rVV10": {"on_each_member's_sign": {"agree": 2, "disagree": 2}, "on_each_pair's_order": {"agree": 5, "disagree": 1}, "mean_difference": -85.6, "mean_absolute_difference_as_percent_of_the_mean_size": 212.4, "mean_absolute_difference_in_changes_between_members_as_percent_of_their_mean_size": 63.6}}}, {"quantity": "the α-PbO₂-type phase's energy over the rutile one's, in meV per formula unit", "methods_and_checks": [{"for": ["n = 0"], "about": "DFT in VASP at 0 K, in small ordered cells, from structures that the learned potential PET-MAD proposed. Each functional has its own relaxations, but for HSE06, which is on the r²SCAN+rVV10 structures. Of the checks against measurements that bear on such cells, r²SCAN+rVV10 passed none and missed 1, as the members' records say. Every method here puts undoped anatase, brookite and α-PbO₂-type TiO₂ below rutile, though all three are measured to lie above it."}, {"for": ["n = 1 in 16 formula units, Ti₁₅ScO₃₁Cl", "n = 1 in 8 formula units, Ti₇ScO₁₅Cl", "n = 2 in 8 formula units, Ti₆Sc₂O₁₄Cl₂"], "about": "DFT in VASP at 0 K, in small ordered cells, from structures that the learned potential PET-MAD proposed. Each functional has its own relaxations, but for HSE06, which is on the r²SCAN+rVV10 structures. Of the checks against measurements that bear on such cells, r²SCAN+rVV10 passed none and missed 1, as the members' records say. A doped cell is one arrangement in one shape of cell, either of which can decide the sign of a change. Every method here puts undoped anatase, brookite and α-PbO₂-type TiO₂ below rutile, though all three are measured to lie above it."}], "members": [{"member": "n = 0", "r²SCAN+rVV10": -26.6, "PBEsol": -22.4, "LDA": -28.5, "HSE06": -6.2}, {"member": "n = 1 in 16 formula units, Ti₁₅ScO₃₁Cl", "r²SCAN+rVV10": -4.2, "PBEsol": 0.0, "LDA": -10.1, "HSE06": 18.9}, {"member": "n = 1 in 8 formula units, Ti₇ScO₁₅Cl", "r²SCAN+rVV10": 32.2, "PBEsol": 33.0, "LDA": 22.4, "HSE06": 59.1}, {"member": "n = 2 in 8 formula units, Ti₆Sc₂O₁₄Cl₂", "note": "As the cell repeats, its added Sc atoms form endless sheets of sites under 4.7 Å apart. The α-PbO₂-type cell is partly rebuilt, since its framework has 2 bonds that the ideal phase lacks.", "r²SCAN+rVV10": -10.0, "PBEsol": -9.4, "LDA": -8.0, "HSE06": -3.7}], "agreement": {"margin": 1.5, "all methods": {"on_each_member's_sign": {"agree": 3, "disagree": 1}, "on_each_pair's_order": {"agree": 5, "disagree": 1}}, "PBEsol against r²SCAN+rVV10": {"on_each_member's_sign": {"agree": 3, "disagree": 0, "too_close_to_tell": 1}, "on_each_pair's_order": {"agree": 6, "disagree": 0}, "mean_difference": 2.45, "mean_absolute_difference_as_percent_of_the_mean_size": 13.4, "mean_absolute_difference_in_changes_between_members_as_percent_of_their_mean_size": 7.8}, "LDA against r²SCAN+rVV10": {"on_each_member's_sign": {"agree": 4, "disagree": 0}, "on_each_pair's_order": {"agree": 5, "disagree": 1}, "mean_difference": -3.9, "mean_absolute_difference_as_percent_of_the_mean_size": 26.8, "mean_absolute_difference_in_changes_between_members_as_percent_of_their_mean_size": 21.6}, "HSE06 against r²SCAN+rVV10": {"on_each_member's_sign": {"agree": 3, "disagree": 1}, "on_each_pair's_order": {"agree": 6, "disagree": 0}, "mean_difference": 19.2, "mean_absolute_difference_as_percent_of_the_mean_size": 105.1, "mean_absolute_difference_in_changes_between_members_as_percent_of_their_mean_size": 35.4}}}]}